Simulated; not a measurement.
{"material": "amorphous In₄₂Zn₃₃Sn₂₅ oxide", "family": "amorphous oxide semiconductors", "design": {"base": "In", "second": "Zn", "second_percent": 33, "third": "Sn", "third_percent": 25, "fourth": null, "fourth_percent": 0}, "nominal_atomic_percent": {"In": 17.07, "O": 59.35, "Sn": 10.16, "Zn": 13.41}, "method": "One cell of this glass, which learned potentials quenched from the melt and DFT then relaxed. One cell's values scatter about the glass's. Springs kept the hot anions from pairing. So fast a quench leaves more disorder than a real glass has, and the composition may really crystallise or unmix. VASP then calculated the cells in r²SCAN+rVV10 at one k-point, without spin. A cell counts as relaxed if no force is over 0.15 eV/Å. A learned potential proposes how the ions follow a strain or a field, and directions in which it slides are pinned. That can leave one cell's modulus a fifth too high. The moduli are Voigt's averages, an upper bound. Neighbours are counted within 1.32 times the cation's usual distance to its three nearest anions, and their means are over the cations. The mean bond length averages each kind of bond's median. The formation energy is from the elements' crystals and molecules, whose runs had their own cutoff and k-meshes, with no correction. The electrons' responses are plain r²SCAN's. ε∞ is from our DFT code, by perturbation theory on a 3×3×3 mesh, with the cells as VASP had relaxed them. The ions' part of κ is VASP's, with Born charges from a finite field at one k-point. The spectrum is VASP's, of independent electrons on a 3×3×3 mesh, with the empty bands raised by HSE06's shift. Tauc's line is fitted where α is 30,000 to 200,000 per cm, and no gap is given where it ends well below the cells' lowest transitions. The index is at 633 nm, from our DFT code's ε∞, with that spectrum's dispersion.", "check_against_measurements": {"summary": "Against measurements on dense films and bulk glasses of oxides and oxynitrides, this method's mean error, and its root-mean-square error in a change, were: density 1% low and 5% (45 cases); Young's modulus 18% low and 21% (29 cases); index 1% high and 3% (34 cases); dielectric constant κ 3% low and 37% (76 cases); Tauc gap 13% low and 23% (31 cases, and 1 with no value). Over amorphous materials of all sorts, they were 1% high and 2% for 50 bond lengths, and 1% high and 13% for 53 coordination numbers. No formation energy or thermal conductivity was compared. Those cases had ε∞ from VASP's finite field at one k-point, so the index and κ with our DFT code's ε∞ haven't been compared with measurements.", "properties": {"density": {"bar": "met", "least_change_taken_as_resolved": "12%"}, "Young's modulus": {"bar": "missed, with an error in a change of 21% (23% among films), against a bar of 11% and 64% for predicting no change", "least_change_taken_as_resolved": "26%"}, "refractive index": {"bar": "missed, with an error in a change of 4.1% among films, against a bar of 3.5% and 19% for predicting no change", "least_change_taken_as_resolved": "7%"}, "dielectric constant κ": {"bar": "missed, with an error in a change of 37% (45% among films), against a bar of 15% and 90% for predicting no change", "least_change_taken_as_resolved": "57%"}, "mean bond length": {"bar": "missed, with an error in a change of 2.7% among films, against a bar of 2% and 22% for predicting no change", "least_change_taken_as_resolved": "4%"}, "mean coordination number": {"bar": "missed, with an error in a change of 13% (15% among films), against a bar of 10% and 69% for predicting no change", "least_change_taken_as_resolved": "17%"}}}, "atoms_in_the_cell": {"In": 18, "O": 60, "Sn": 10, "Zn": 13}, "density_g_per_cm3": 6.681, "youngs_modulus_gpa": 131.914, "mean_coordination": 5.415, "mean_bond_length_angstrom": 2.108, "formation_energy_ev_per_atom": -1.731, "static_dielectric_constant": 16.048, "refractive_index": 2.2, "bulk_modulus_gpa": 130.716, "shear_modulus_gpa": 49.525, "electronic_dielectric_constant": 4.532, "hse06_gap_between_levels_at_gamma_ev": 2.097, "failures": [], "structure_from_the_learned_potential": {"cubic_cell_side_angstrom": 10.812, "positions_angstrom": {"In": [[2.8, 3.011, 2.844], [6.809, 9.754, 4.263], [10.518, 5.762, 6.742], [8.299, 3.306, 5.503], [6.127, 1.297, 7.191], [5.056, 4.093, 5.404], [9.785, 4.955, 10.407], [6.866, 4.943, 7.983], [3.309, 2.502, 8.237], [8.159, 6.921, 4.985], [3.693, 0.833, 0.449], [3.888, 8.41, 10.544], [3.276, 0.637, 5.027], [9.298, 7.541, 1.923], [6.907, 2.567, 10.187], [9.268, 10.363, 9.931], [1.17, 10.207, 1.851], [0.008, 8.958, 4.487]], "O": [[0.436, 8.192, 2.531], [3.505, 4.469, 4.17], [5.856, 8.816, 2.523], [2.306, 4.412, 1.228], [5.717, 0.765, 0.76], [7.355, 0.551, 2.71], [10.269, 0.395, 2.548], [10.443, 6.163, 8.72], [8.451, 3.727, 9.122], [8.559, 9.232, 0.856], [9.149, 8.577, 8.955], [3.321, 4.388, 9.201], [8.761, 5.758, 3.293], [7.104, 8.309, 6.305], [10.53, 0.747, 8.779], [5.976, 6.584, 4.484], [0.464, 9.593, 10.672], [4.205, 2.186, 6.317], [4.296, 1.369, 3.387], [3.432, 6.621, 0.608], [0.295, 6.671, 0.414], [6.531, 3.344, 6.701], [7.038, 6.734, 8.905], [6.022, 8.7, 10.43], [8.703, 1.895, 7.071], [7.474, 10.555, 8.273], [5.966, 4.502, 9.981], [4.498, 2.97, 1.301], [10.231, 3.414, 1.322], [1.945, 1.452, 1.595], [5.318, 1.831, 8.999], [1.693, 2.132, 4.461], [0.899, 9.171, 7.918], [1.876, 10.05, 3.95], [0.946, 5.463, 3.422], [2.411, 1.723, 9.921], [8.402, 1.149, 0.071], [10.31, 10.698, 5.59], [10.33, 3.744, 6.317], [8.596, 8.642, 3.756], [9.404, 2.7, 3.799], [3.247, 9.678, 1.388], [10.203, 7.385, 5.6], [5.689, 5.664, 1.492], [2.482, 7.409, 9.014], [8.416, 6.032, 0.726], [3.068, 7.596, 6.135], [4.977, 8.565, 7.822], [4.76, 9.425, 4.896], [6.533, 3.507, 3.927], [2.733, 10.714, 6.829], [0.343, 3.644, 9.57], [7.392, 3.074, 1.47], [8.272, 5.352, 6.349], [1.335, 2.168, 7.352], [3.261, 10.047, 9.466], [7.046, 0.528, 5.528], [3.12, 7.177, 3.218], [1.803, 5.23, 6.474], [4.956, 5.682, 6.92]], "Sn": [[2.926, 8.945, 7.682], [6.743, 9.904, 1.131], [7.051, 8.61, 8.406], [5.944, 2.083, 2.562], [4.179, 4.695, 0.211], [0.317, 7.88, 9.41], [5.107, 7.601, 6.003], [1.748, 6.416, 1.844], [9.033, 1.823, 1.897], [10.205, 2.674, 8.141]], "Zn": [[2.408, 6.062, 4.779], [0.785, 0.223, 7.022], [10.794, 1.272, 4.239], [1.474, 3.426, 5.856], [5.046, 6.883, 2.8], [3.069, 5.805, 7.89], [3.582, 9.108, 3.316], [1.444, 0.071, 9.522], [7.294, 4.891, 2.357], [10.216, 4.424, 3.06], [6.702, 6.374, 10.739], [8.653, 0.028, 6.604], [1.212, 2.888, 0.306]]}}, "structure_relaxed_by_dft": {"cubic_cell_side_angstrom": 10.797, "positions_angstrom": {"In": [[2.786, 3.004, 2.84], [6.802, 9.745, 4.26], [10.506, 5.747, 6.73], [8.279, 3.304, 5.489], [6.115, 1.294, 7.183], [5.044, 4.09, 5.403], [9.77, 4.943, 10.396], [6.856, 4.932, 7.981], [3.301, 2.488, 8.221], [8.149, 6.916, 4.981], [3.694, 0.837, 0.444], [3.887, 8.404, 10.539], [3.272, 0.629, 5.024], [9.29, 7.529, 1.923], [6.897, 2.555, 10.173], [9.258, 10.348, 9.912], [1.174, 10.194, 1.851], [0.014, 8.943, 4.48]], "O": [[0.445, 8.176, 2.523], [3.496, 4.459, 4.162], [5.853, 8.795, 2.524], [2.302, 4.406, 1.23], [5.716, 0.763, 0.753], [7.345, 0.55, 2.713], [10.255, 0.387, 2.544], [10.401, 6.156, 8.704], [8.441, 3.717, 9.108], [8.551, 9.214, 0.852], [9.128, 8.56, 8.934], [3.323, 4.369, 9.189], [8.751, 5.751, 3.294], [7.092, 8.309, 6.295], [10.516, 0.75, 8.77], [5.97, 6.57, 4.486], [0.468, 9.571, 10.657], [4.192, 2.189, 6.3], [4.288, 1.361, 3.381], [3.421, 6.607, 0.587], [0.296, 6.652, 0.404], [6.516, 3.335, 6.701], [7.015, 6.727, 8.891], [6.017, 8.694, 10.417], [8.695, 1.891, 7.048], [7.456, 10.551, 8.263], [5.957, 4.487, 9.968], [4.491, 2.959, 1.301], [10.211, 3.416, 1.312], [1.935, 1.449, 1.592], [5.296, 1.816, 8.992], [1.694, 2.123, 4.451], [0.886, 9.148, 7.893], [1.872, 10.036, 3.956], [0.954, 5.446, 3.422], [2.413, 1.726, 9.906], [8.401, 1.148, 0.069], [10.293, 10.671, 5.585], [10.319, 3.738, 6.282], [8.592, 8.638, 3.752], [9.388, 2.69, 3.792], [3.247, 9.666, 1.391], [10.199, 7.369, 5.585], [5.673, 5.654, 1.49], [2.464, 7.391, 9.004], [8.399, 6.032, 0.722], [3.054, 7.6, 6.111], [4.965, 8.55, 7.819], [4.754, 9.427, 4.894], [6.521, 3.505, 3.926], [2.738, 10.706, 6.834], [0.349, 3.649, 9.544], [7.382, 3.068, 1.467], [8.255, 5.348, 6.346], [1.333, 2.17, 7.333], [3.259, 10.033, 9.453], [7.032, 0.539, 5.515], [3.121, 7.166, 3.203], [1.805, 5.224, 6.472], [4.941, 5.682, 6.912]], "Sn": [[2.915, 8.929, 7.676], [6.741, 9.893, 1.137], [7.032, 8.604, 8.397], [5.937, 2.082, 2.565], [4.174, 4.685, 0.21], [0.314, 7.862, 9.392], [5.095, 7.595, 5.996], [1.747, 6.404, 1.837], [9.025, 1.82, 1.894], [10.194, 2.675, 8.117]], "Zn": [[2.401, 6.058, 4.773], [0.782, 0.223, 7.011], [10.774, 1.27, 4.242], [1.482, 3.427, 5.834], [5.046, 6.87, 2.801], [3.063, 5.786, 7.889], [3.585, 9.094, 3.311], [1.441, 0.081, 9.514], [7.296, 4.883, 2.337], [10.205, 4.41, 3.073], [6.686, 6.382, 10.727], [8.639, 0.018, 6.596], [1.204, 2.883, 0.296]]}}, "run_times": ["r²SCAN response to a field in our DFT code, 4 runs (96 to 103 atoms): 27 to 31 s each on one H100."]}